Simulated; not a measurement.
{"formula": "Sr2Ni4SnSb3", "space_group": "P-4m2", "property": "Mössbauer parameters", "of": {"nucleus": "121Sb"}, "method": {"name": "r²SCAN", "program": "dft", "known_error": "In our tests its isomer shifts missed 16 measured ones by 0.5 mm/s on average, and its quadrupole couplings missed 83 measured ones of various elements, three of them Sb's, by 10% in the median."}, "notes": ["The parameters are for atoms at rest. Velocities are for the γ ray of 37.13 keV. The coupling is eQVzz, for the ground level's tabulated quadrupole moment Q of −543 mb (Stone, IAEA, INDC(NDS)-0833, 2021). A site's number counts its element's sites in the structure's order.", "The isomer shift is against InSb, from the density at the nucleus by a straight line that is fitted to the measured shifts of 16 sites. In our tests that line put InSb itself at +0.47 mm/s, and not at zero. How well it ranks similar crystals hasn't been tested.", "Spin–orbit coupling is left out, which can move the gradients at and beside Sn and Sb. In our tests it moved some heavy elements' by next to nothing, and Bi's in Bi₂Se₃ by over half."], "structure": {"cell": {"a": 4.464, "c": 10.309}, "sites": [["Sr", "2g", 0, 0.5, 0.2414], ["Ni", "1a", 0, 0, 0], ["Ni", "1b", 0.5, 0.5, 0], ["Ni", "2g", 0, 0.5, 0.6266], ["Sn", "1c", 0.5, 0.5, 0.5], ["Sb", "1d", 0, 0, 0.5], ["Sb", "2g", 0, 0.5, 0.8761]], "relaxed_in": "r²SCAN", "starting_structure": "a calculated one from the Alexandria database"}, "values": {"sites": {"Sb1": {"isomer_shift_mm_per_s": 0.94, "quadrupole_coupling_mm_per_s": 8.22, "Vzz_1e21_V_per_m2": -18.7, "asymmetry": 0, "Vzz_axis": "along c"}, "Sb2": {"isomer_shift_mm_per_s": 1.83, "quadrupole_coupling_mm_per_s": -1.08, "Vzz_1e21_V_per_m2": 2.47, "asymmetry": 0.48, "Vzz_axis": "along c (towards a neighbouring Ni)"}}, "mean_isomer_shift_mm_per_s": 1.54}, "ground_state": {"method": "r²SCAN", "program": "dft", "energy_above_hull_meV_per_atom": 23, "magnetic_order": "none"}, "notes_on_the_results": {"notes": ["By Löwdin's projections, Sb1's valence shell holds 1.54 s and 3.50 p electrons, of which the p orbital along the axis of Vzz holds 1.32 electrons, and the two across it 1.09 each on average; Sb2's valence shell holds 1.51 s and 3.76 p electrons, of which the p orbital along the axis of Vzz holds 1.23 electrons, and the two across it 1.26 each on average. These counts move charge from anions to cations, so they compare only between sites with like neighbours, and to about 0.03 electron. In our tests such counts followed large changes of a gradient, but not always those of about 10%. In a few test crystals an s electron was worth about −19 mm/s of shift, and a p electron +1."]}, "run_times": {"this_property": ["r²SCAN single point with electric field gradients, 2 runs (10 atoms): 21 s (968 k-points) and 37 s (1,960 k-points) on 16 vCPUs (AMD EPYC).", "r²SCAN single point (10 atoms, 432 k-points): 60 s on 4 vCPUs (AMD EPYC).", "Together these used 19 vCPU-minutes."]}}